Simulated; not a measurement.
{"formula": "Ba6SnNb4O18", "space_group": "R-3m", "property": "point defect", "of": {"defect": "N on O's site", "site": ["O", "18h", 0.1635, 0.8365, 0.6944]}, "method": {"name": "DD-RSH-CAM supercell at one k-point, with the atoms held where r²SCAN left them after a search in PBEsol, and corrected for its size", "program": "VASP 6.6.1, with our DFT code for the band gap and the permittivities, and pydefect 0.10.1 for the correction", "known_error": "Four deep acceptors' levels were 0.4 to 1.2 eV deeper than measured."}, "notes": ["Only the nearest neighbours are listed, so longer bonds may be left out.", "The remaining notes are on the crystal's structure and ground state.", "In a wide-gap oxide of Ti, V, Nb, Ta, Mo or W, the gap in r²SCAN is typically 0 to 15% below the measured edge of absorption, by our tests."], "caution": "Some of these results are doubtful; see the notes after them.", "structure": {"cell": {"a": 5.816, "c": 42.607}, "sites": [["Ba", "6c", 0, 0, 0.086], ["Ba", "6c", 0, 0, 0.1864], ["Ba", "6c", 0, 0, 0.3614], ["Sn", "3a", 0, 0, 0], ["Nb", "6c", 0, 0, 0.2762], ["Nb", "6c", 0, 0, 0.4492], ["O", "18h", 0.1635, 0.8365, 0.6944], ["O", "18h", 0.1636, 0.8364, 0.2521], ["O", "18h", 0.1634, 0.8366, 0.5313]], "relaxed_in": "r²SCAN", "starting_structure": "a calculated one from the Materials Cloud three-dimensional crystals database, as copied in the data set Massive Atomic Diversity"}, "values": {"host_band_gap_eV": 5.85, "stable_charges": [3, 2, 0, -1], "further_charges_may_be_stable": true, "transition_levels": [{"charges": "+3/+2", "above_valence_band_eV": 0.73, "below_conduction_band_eV": 5.12}, {"charges": "+2/0", "above_valence_band_eV": 2.37, "below_conduction_band_eV": 3.48}, {"charges": "0/-1", "above_valence_band_eV": 2.53, "below_conduction_band_eV": 3.33}]}, "ground_state": {"method": "r²SCAN", "program": "our DFT code", "energy_above_hull_meV_per_atom": 0, "magnetic_order": "none"}, "notes_on_the_results": {"notes": ["Charges from +3 to −1 were calculated, in a supercell of 87 atoms whose images lie 10.1 Å apart. There, at one mean-value k-point, away from Γ, VASP relaxed 20 defect structures with PBEsol, and then, with r²SCAN, the best at each charge that the defect held. A relaxation stops, often at its first step in the second functional, once it is predicted to gain under 4 meV more in the first or 8 meV in the second, and that gain is counted. One that runs out of steps may have up to 50 meV left. The size correction (after Kumagai and Oba) uses a static permittivity of 20 to 37 by axis. Of three sites it is on the one that is lowest at a charge of −1, by 0.07 and 0.78 eV in PBEsol. Its other charges were started only there, and on another site its levels may differ.", "VASP then ran DD-RSH-CAM on five of the defect's structures and on the perfect cell, with the atoms held. Those are the states that were stable in r²SCAN or might become so, and the hybrid hasn't tested any other charge. The valence-band top is the perfect cell's highest level, moved by r²SCAN's step from its k-point to the true top, and the gap of 5.9 eV is DD-RSH-CAM's by our DFT code. These values leave out spin–orbit coupling, which narrows the ground state's gap by 0.02 eV. DD-RSH-CAM's share of exact exchange falls from 100% at short range to 22% at long range, which is the inverse of the crystal's electronic permittivity, and is half way between at 0.3 Å. Where a band edge is made of d levels whose shell isn't full, DD-RSH-CAM's gap can be far too wide: by 1 to 3 eV in the monoxides from MnO to NiO (Liu et al., 2020, J. Phys.: Condens. Matter 32, 015502). In our tests it is 0.7 eV too wide in TiO₂, whose shell is empty, and in LiCoO₂, whose cobalt has no moment, it is 6.5 eV where HSE06 gives 4.2.", "As the Fermi level rises through the gap, the defect's charge goes from +3 to +2, then 0, then −1. (+3/+2) lies 0.73 eV above the valence-band top and 5.12 eV below the conduction-band bottom. (+2/0) lies 2.37 eV above the valence-band top and 3.48 eV below the conduction-band bottom. It takes more than one electron at once, but there the charge +1 lies 0.10 eV higher, so near that a negative U isn't shown. (0/−1) lies 2.53 eV above the valence-band top and 3.33 eV below the conduction-band bottom.", "Counting from the valence-band top, the study from r²SCAN's energies, in HSE06's gap of 4.8 eV, has (+3/+2) at 0.48 eV; (+2/0) at 1.43 eV; (0/−1) at 1.67 eV. That puts (+3/+2) 4.29 eV, (+2/0) 3.33 eV and (0/−1) 3.09 eV below HSE06's conduction-band bottom.", "At a charge of −1, it has 1 Nb at 1.91 Å, 1 Sn at 2.08 Å and 4 Ba at 2.91 to 3.03 Å, where O had 1 Nb at 2.07 Å, 1 Sn at 2.08 Å and 4 Ba at 2.89 to 3.02 Å. At a charge of 0, with one unpaired electron and 68% of the atoms' spin on one N, it has 1 Sn at 2.11 Å, 1 Nb at 2.11 Å and 4 Ba at 2.94 to 3.05 Å, where O had 1 Nb at 2.07 Å, 1 Sn at 2.08 Å and 4 Ba at 2.89 to 3.02 Å. At a charge of +2, with one unpaired electron and 60% of the atoms' spin on one N, it has 1 O at 1.36 Å, 1 Sn at 2.17 Å, 1 Nb at 2.21 Å and 4 Ba at 2.98 to 3.17 Å, where O had 1 Nb at 2.07 Å, 1 Sn at 2.08 Å and 4 Ba at 2.89 to 3.02 Å, and one O atom has moved 1.5 Å towards the defect's site. At a charge of +3, it has 1 O at 1.28 Å, 1 Sn at 2.20 Å and 2 Ba at 3.02 Å, where O had 1 Nb at 2.07 Å, 1 Sn at 2.08 Å and 4 Ba at 2.89 to 3.02 Å (of which 2 Ba are now 3.13 to 3.23 Å away and 1 Nb is now 2.28 Å away), and one O atom has moved 1.7 Å towards the defect's site.", "At a charge of +3, DD-RSH-CAM leaves a force of 3.3 eV/Å, net of any in the perfect cell, on an atom, so that state might gain up to some tenths of an eV by relaxing.", "In the study in r²SCAN, the last hole at a charge of +3 is bound hardly more deeply, if at all, than one that traps itself in the perfect crystal, which gains 0.61 eV with its self-interaction avoided. So it may belong or pass to the host, and that charge may not be stable."]}, "run_times": {"this_property": ["Our DFT code, r²SCAN DFPT permittivity and Born charges with their ground state (29 atoms, 32 k-points, further k-points of its own for the field's response): 41 s on 16 vCPUs (AMD EPYC).", "Our DFT code, RPA@r²SCAN dielectric matrix at one q-point with its ground state (29 atoms, 4 k-points, 1,736 empty bands, 150 eV screening cutoff): 86 s on 16 vCPUs (Intel Xeon).", "Our DFT code, DD-RSH-CAM single point (29 atoms, 16 k-points): 49 s on 16 vCPUs (AMD EPYC).", "Our DFT code, DD-RSH-CAM's screened stand-in single point with band energies (29 atoms, 16 k-points, bands at 5 k-points): 3.5 min on 16 vCPUs (AMD EPYC).", "Our DFT code, r²SCAN single point (29 atoms, 32 k-points): 14 s on 4 vCPUs (AMD EPYC).", "Our DFT code, HSE06 single point with band energies (29 atoms, 16 k-points, bands at 5 k-points): 3.0 min on 16 vCPUs (AMD EPYC).", "Our DFT code, r²SCAN single point with band energies (29 atoms, 50 k-points, bands at 4 k-points): 18 s on 4 vCPUs (AMD EPYC).", "Our DFT code, r²SCAN DFPT Γ-point phonons, permittivity and Born charges with their ground state (29 atoms, 32 k-points, further k-points of its own for the field's response): 1.8 min on 16 vCPUs (AMD EPYC).", "pydefect, finite-size charge corrections, 26 runs: 2 to 4 s each on 4 vCPUs (AMD EPYC), summing to 73 s.", "Its runs, timed or not, include those on the perfect crystal, and the semilocal search for the defect's structures."]}}